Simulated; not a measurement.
{"formula": "Fe2Sn", "space_group": "Pnma", "property": "electric field gradients and quadrupole couplings", "method": {"name": "r²SCAN", "program": "dft", "known_error": "In our tests on 74 crystals, none a known magnet or with a U, 83 quadrupole couplings lay typically 10% from the measured ones, but small ones can be far off, and in four salts with nearly degenerate d orbitals Fe's Mössbauer splittings were mostly 1.6 to 3 times too large."}, "notes": ["The gradients are for atoms at rest. Vzz is the tensor's principal value of largest size. A site's number counts its element's sites in the structure's order.", "Spin–orbit coupling is left out, which can move the gradients at and beside Sn. In our tests it moved some heavy elements' by next to nothing, and Bi's in Bi₂Se₃ by over half.", "The gradients are those of the magnetic state, whose order, uneven filling of the orbitals or slight distortion can give a site a gradient or an asymmetry that the structure's symmetry forbids. Where it makes a site's atoms differ, the largest is given.", "The remaining notes are on the crystal's structure and ground state.", "r²SCAN puts the magnetic metals Cr, Fe and Co too low in energy beside many of their compounds, so one that has been made can seem unstable, most of all where that element is among its competing phases. r²SCAN puts grey tin, the reference for Sn, about 0.1 eV per atom too far below white tin, the metal (against the real difference in Mehl et al., arXiv:2010.07168). So a metal's formation energy can be about 0.1 eV too high for each Sn atom, as our fit to measured intermetallics also finds, with a wide scatter. That changes its energy above the hull only where elemental Sn is a competing phase.", "r²SCAN can give a metal moments that are too large, or that the real one lacks, and can choose the wrong order."], "caution": "Some of these results are doubtful; see the notes after them.", "structure": {"cell": {"a": 5.226, "b": 4.271, "c": 8.068}, "sites": [["Fe", "4c", 0.1662, 0.25, 0.2148], ["Fe", "4c", 0.127, 0.25, 0.5271], ["Sn", "4c", 0.1352, 0.25, 0.8714]], "relaxed_in": "r²SCAN", "starting_structure": "a guess, made by putting other elements into a known structure and scaling its cell"}, "values": {"sites": {"Fe1": {"Vzz_1e21_V_per_m2": -1.88, "asymmetry": 0.26, "Vzz_axis": "at 44° to its shortest bond (to Fe)"}, "Fe2": {"Vzz_1e21_V_per_m2": 4.64, "asymmetry": 0.34, "Vzz_axis": "at 46° to its shortest bond (to Fe)"}, "Sn": {"Vzz_1e21_V_per_m2": 8.97, "asymmetry": 0.37}}}, "ground_state": {"method": "r²SCAN", "program": "dft", "energy_above_hull_meV_per_atom": 196, "magnetic_order": "ferromagnetic"}, "notes_on_the_results": {"notes": ["By Löwdin's projections, Fe1's d orbitals hold 6.80 electrons, and dxy + dx²−y² − (dxz + dyz)/2 − dz² is −0.01, with z along the axis of Vzz; Fe2's d orbitals hold 6.78 electrons, and dxy + dx²−y² − (dxz + dyz)/2 − dz² is +0.10, with z along the axis of Vzz. These counts move charge from anions to cations, so they compare only between sites with like neighbours, and to about 0.03 electron. A positive imbalance makes Vzz more positive, but uneven p orbitals, which aren't counted, often outweigh it.", "At Sn, a coarser mesh of k-points may change the gradient by up to a quarter, or by 0.04 × 10²¹ V/m² where it is small.", "The remaining notes are on the crystal's structure and ground state.", "The crystal's relaxation moved far from the starting structure.", "Another structure of this formula, one from the Materials Project in space group Cmcm, lies 21 meV per atom below the crystal."]}, "run_times": {"this_property": ["r²SCAN single point with electric field gradients, 2 runs (12 atoms, spin-polarised): 48 s (500 k-points) and 92 s (1,056 k-points) on 16 vCPUs (AMD EPYC).", "r²SCAN single point (12 atoms, 500 k-points, spin-polarised): 65 s on 16 vCPUs (AMD EPYC).", "Together these used 55 vCPU-minutes."]}}